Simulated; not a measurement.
{"formula": "CsCaRhF6", "space_group": "Imma", "property": "spin–orbit splittings at the band edges", "method": {"name": "r²SCAN with spin–orbit coupling", "program": "dft", "known_error": "In our tests on 11 semiconductors with no atom heavier than tellurium, r²SCAN's split-off energies were typically 5% under the measured ones (in Carrier and Wei, arXiv:cond-mat/0403409), while its gaps are usually too narrow, and its spin splittings have had only one test against measurement (Sakano et al., arXiv:1205.3005)."}, "notes": ["The bands, and so the gap, were made self-consistent with spin–orbit coupling, with no atom moved.", "The crystal has an inversion, which with time reversal keeps every level twofold, so no band's spins are split.", "Coordinates of k are in the reciprocal axes of the conventional cell.", "The remaining notes are on the crystal's structure and ground state.", "In our tests on compounds of Rh, Ir, Pd, Pt or Au with oxygen or a halogen, the gap in r²SCAN was typically 30 to 50% narrower than HSE06's, which may itself be too wide."], "structure": {"cell": {"a": 7.553, "b": 7.903, "c": 10.881}, "sites": [["Cs", "4e", 0, 0.25, 0.6197], ["Ca", "4a", 0, 0, 0], ["Rh", "4c", 0.25, 0.25, 0.25], ["F", "4e", 0, 0.25, 0.3073], ["F", "4e", 0, 0.25, 0.9083], ["F", "16j", 0.2228, 0.0703, 0.1257]], "relaxed_in": "r²SCAN", "starting_structure": "a calculated one from the Alexandria database"}, "values": {"r²SCAN_gap_without_the_coupling_eV": 1.53, "r²SCAN_gap_with_the_coupling_eV": 1.48, "valence_top_at": "zone-boundary point k = (0, 0, 1)", "conduction_bottom_at": "Γ", "valence_spin_splitting_meV": 0, "valence_spin_splitting_coefficient_α_eV_Å": 0, "conduction_spin_splitting_meV": 0, "conduction_spin_splitting_coefficient_α_eV_Å": 0}, "ground_state": {"method": "r²SCAN", "program": "dft", "energy_above_hull_meV_per_atom": 19, "magnetic_order": "none"}, "notes_on_the_results": {"notes": ["Without the coupling, neither edge is a threefold level that lies clear of the other bands, so no split-off energy is given."]}, "run_times": {"this_property": ["r²SCAN+SOC single point with band energies (18 atoms, 3×3×3 k-mesh, with a search for the band edges over many further k-points): 20 s on 16 vCPUs (Intel Xeon)."]}}